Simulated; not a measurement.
{"material": "amorphous Y₀.₆Zr₀.₄O₁.₇ on InGaP₂", "family": "amorphous insulators on silicon, germanium and other cubic channels", "design": {"channel": "InGaP2", "host": "Y", "guest": "Zr", "share": 0.4, "nitrogen": 0}, "what": "one cell of amorphous Y₀.₆Zr₀.₄O₁.₇", "formula": "Y22Zr15O63", "method": "Quenched from the melt with the learned potential PET-MAD, which also gave the vibrations, and relaxed with its cell in r²SCAN (our DFT code). The gap with vibrations is from one snapshot, so its difference from the gap at rest is noisy. A gap is at Γ. It passes over one filled level for every 20 anions, and up to as many empty ones that are spread over fewer than ten atoms. The optical permittivity is from r²SCAN in VASP.", "check_against_measurements": {"summary": "This method failed its check, against internal photoemission from one group on 12 channels and photoemission from seven groups on silicon. Between channels, a change in the insulator's conduction edge over the channel's valence edge was 0.68 eV off (root mean square), where 0.5 was allowed and predicting no change gives 0.70. A change of insulator was 0.69 eV off for electrons, against 0.64, and 0.87 for holes, against 0.92. Without silica, both were about twice as far off as predicting no change. Against internal photoemission, the conduction edges of insulators other than silica lay 0.5 eV too low on silicon, on average, and 0.5 eV too high on germanium. Barriers for holes were 0.7 eV too high on average, and Al₂O₃'s and HfO₂'s on silicon 0.9 to 2.3 eV too high. Nine of the alloy channels weren't compared, SiGe among them. The channel's gap, which the barrier for electrons subtracts, is unchecked, as are the density, the permittivity and the bonds.", "properties": {}}, "caveats": ["By our own rule, a cell is partly crystallised if its cations' strongest Bragg peak is over half a perfect crystal's. Glassy ones have 0.15 to 0.4 of it, and some lie between.", "The hybrid's gaps of these glasses can miss those of real films by about 2 eV either way. Silica's is 9.9 eV against a measured 8.9 (Afanas'ev and Stesmans, 2000)."], "quench_ps": 14.1, "partly_crystallised": false, "density_g_cm3": 5.014, "optical_permittivity_zz": 3.938, "gap_ev": {"r2scan": 4.497, "hse06": 5.52, "dielectric_dependent_pbe0": 6.3, "dielectric_dependent_pbe0_with_vibrations": 5.709}, "cations": {"Y": {"anions_around": 6.455, "median_bond_angstrom": 2.302}, "Zr": {"anions_around": 6.067, "median_bond_angstrom": 2.102}}, "largest_force_left_ev_angstrom": 0.038, "structure_from_learned_potential": {"lattice_angstrom": [[11.296, 0.0, 0.0], [0.0, 11.296, 0.0], [0.0, 0.0, 11.296]], "sites_fractional": [["O", 0.3264, 0.8338, 0.9648], ["Y", 0.5104, 0.4328, 0.0734], ["Y", 0.3455, 0.7502, 0.1723], ["Y", 0.4106, 0.5559, 0.4145], ["O", 0.5928, 0.2626, 0.1619], ["O", 0.2469, 0.617, 0.5451], ["O", 0.4388, 0.0775, 0.5912], ["Y", 0.8391, 0.6303, 0.6277], ["Y", 0.2276, 0.9489, 0.8016], ["Zr", 0.6747, 0.3457, 0.3166], ["O", 0.1342, 0.8657, 0.4528], ["O", 0.6523, 0.4957, 0.2125], ["Y", 0.9659, 0.112, 0.8968], ["Zr", 0.473, 0.9466, 0.9713], ["O", 0.2566, 0.3981, 0.4539], ["O", 0.6176, 0.853, 0.0141], ["O", 0.7428, 0.0667, 0.639], ["O", 0.3233, 0.0709, 0.917], ["Y", 0.1093, 0.529, 0.4019], ["O", 0.7204, 0.041, 0.1907], ["Zr", 0.6121, 0.7771, 0.404], ["Y", 0.8034, 0.5792, 0.9352], ["O", 0.5724, 0.2711, 0.6796], ["O", 0.0849, 0.9537, 0.94], ["O", 0.9043, 0.9681, 0.7779], ["Zr", 0.2206, 0.4865, 0.1284], ["O", 0.4287, 0.6309, 0.7744], ["Zr", 0.5998, 0.0388, 0.5312], ["O", 0.9828, 0.6622, 0.2825], ["Y", 0.2841, 0.6582, 0.8964], ["O", 0.1176, 0.1214, 0.2107], ["O", 0.2475, 0.5974, 0.2778], ["Zr", 0.7641, 0.8851, 0.114], ["O", 0.7806, 0.7052, 0.4482], ["O", 0.6272, 0.5234, 0.9455], ["O", 0.572, 0.0966, 0.9365], ["O", 0.8743, 0.5324, 0.1245], ["Y", 0.2117, 0.0092, 0.0879], ["O", 0.0638, 0.2555, 0.8093], ["O", 0.1426, 0.1653, 0.4662], ["O", 0.9325, 0.2024, 0.607], ["Zr", 0.1119, 0.2357, 0.6289], ["Zr", 0.9255, 0.0225, 0.6038], ["O", 0.51, 0.9175, 0.7954], ["O", 0.4371, 0.4572, 0.6025], ["O", 0.9608, 0.6023, 0.8001], ["Y", 0.2618, 0.0145, 0.4928], ["O", 0.8903, 0.0016, 0.4316], ["O", 0.4051, 0.9725, 0.145], ["Y", 0.7075, 0.9633, 0.8161], ["O", 0.1419, 0.6435, 0.0437], ["O", 0.8101, 0.994, 0.9806], ["Zr", 0.0348, 0.75, 0.1359], ["O", 0.5622, 0.9502, 0.3751], ["O", 0.9615, 0.83, 0.6179], ["O", 0.1066, 0.4024, 0.0124], ["O", 0.7896, 0.4617, 0.4007], ["O", 0.462, 0.3561, 0.8978], ["O", 0.366, 0.1406, 0.3654], ["Y", 0.2213, 0.2565, 0.3073], ["O", 0.8929, 0.4037, 0.9357], ["O", 0.4732, 0.7132, 0.3038], ["O", 0.8362, 0.2819, 0.2394], ["O", 0.9021, 0.7602, 0.0061], ["O", 0.2968, 0.863, 0.6291], ["Y", 0.9423, 0.8145, 0.4048], ["Zr", 0.7926, 0.5883, 0.2773], ["Y", 0.4714, 0.7803, 0.6649], ["Zr", 0.9589, 0.8024, 0.8324], ["O", 0.3309, 0.358, 0.167], ["Y", 0.7248, 0.1745, 0.0371], ["Zr", 0.2692, 0.4637, 0.6478], ["O", 0.5314, 0.6663, 0.5185], ["Y", 0.4459, 0.2774, 0.517], ["O", 0.1373, 0.7705, 0.781], ["Y", 0.925, 0.0967, 0.2555], ["O", 0.0115, 0.6409, 0.5209], ["O", 0.5123, 0.3971, 0.3797], ["Y", 0.7655, 0.2749, 0.6881], ["O", 0.6259, 0.8671, 0.5741], ["O", 0.0861, 0.4057, 0.2444], ["Y", 0.5542, 0.4754, 0.7697], ["O", 0.7465, 0.4776, 0.7091], ["O", 0.2139, 0.4981, 0.8151], ["O", 0.7179, 0.7539, 0.2399], ["O", 0.0843, 0.4159, 0.6385], ["O", 0.7875, 0.7563, 0.7888], ["O", 0.2922, 0.2734, 0.6706], ["Zr", 0.9524, 0.368, 0.1106], ["O", 0.6188, 0.1879, 0.4197], ["O", 0.9317, 0.8973, 0.2084], ["O", 0.786, 0.1854, 0.8491], ["Y", 0.5205, 0.0945, 0.2529], ["Zr", 0.0458, 0.4333, 0.8376], ["Y", 0.4408, 0.1958, 0.8101], ["O", 0.1762, 0.8465, 0.1826], ["O", 0.1172, 0.0454, 0.6667], ["O", 0.3694, 0.5809, 0.0618], ["O", 0.9293, 0.1904, 0.0655], ["Zr", 0.1391, 0.7583, 0.593]]}, "structure_after_r2scan": {"lattice_angstrom": [[11.185, 0.033, -0.032], [0.033, 11.318, 0.262], [-0.032, 0.262, 11.339]], "sites_fractional": [["O", 0.3292, 0.8271, 0.9668], ["Y", 0.5101, 0.4331, 0.0699], ["Y", 0.3459, 0.7452, 0.17], ["Y", 0.4113, 0.5566, 0.4171], ["O", 0.597, 0.2648, 0.1583], ["O", 0.2471, 0.6162, 0.5429], ["O", 0.4384, 0.0778, 0.5917], ["Y", 0.8388, 0.6373, 0.6327], ["Y", 0.2328, 0.946, 0.8024], ["Zr", 0.6762, 0.3453, 0.3134], ["O", 0.1328, 0.8695, 0.456], ["O", 0.6571, 0.4973, 0.2044], ["Y", 0.9621, 0.1119, 0.8962], ["Zr", 0.4731, 0.9434, 0.9719], ["O", 0.2675, 0.3951, 0.449], ["O", 0.6237, 0.8497, 0.0072], ["O", 0.7419, 0.0648, 0.6402], ["O", 0.3222, 0.068, 0.9162], ["Y", 0.1077, 0.5223, 0.413], ["O", 0.7182, 0.0414, 0.186], ["Zr", 0.6124, 0.7787, 0.4071], ["Y", 0.7991, 0.5884, 0.945], ["O", 0.5712, 0.2726, 0.6775], ["O", 0.087, 0.9505, 0.9399], ["O", 0.9032, 0.9671, 0.7802], ["Zr", 0.2176, 0.4878, 0.135], ["O", 0.4195, 0.6203, 0.7678], ["Zr", 0.6002, 0.0381, 0.5313], ["O", 0.9823, 0.6628, 0.2865], ["Y", 0.2832, 0.6533, 0.8966], ["O", 0.1187, 0.1207, 0.2111], ["O", 0.2481, 0.595, 0.2789], ["Zr", 0.7655, 0.8887, 0.1132], ["O", 0.7813, 0.7038, 0.449], ["O", 0.6238, 0.5277, 0.9384], ["O", 0.5717, 0.0919, 0.9291], ["O", 0.8806, 0.5378, 0.1304], ["Y", 0.2112, 0.0105, 0.0882], ["O", 0.0551, 0.264, 0.8049], ["O", 0.1461, 0.1685, 0.4696], ["O", 0.9329, 0.2006, 0.6], ["Zr", 0.1113, 0.2389, 0.6273], ["Zr", 0.9254, 0.0218, 0.6042], ["O", 0.5027, 0.9106, 0.7962], ["O", 0.438, 0.4555, 0.601], ["O", 0.9588, 0.6043, 0.8064], ["Y", 0.2637, 0.0152, 0.4938], ["O", 0.8893, 0.9996, 0.433], ["O", 0.4078, 0.9716, 0.1425], ["Y", 0.7039, 0.9457, 0.8161], ["O", 0.1396, 0.6442, 0.0441], ["O", 0.8058, 0.0015, 0.9757], ["Zr", 0.0346, 0.7497, 0.1368], ["O", 0.5607, 0.9521, 0.3787], ["O", 0.9625, 0.828, 0.6257], ["O", 0.1041, 0.4021, 0.0175], ["O", 0.7895, 0.4577, 0.3984], ["O", 0.4681, 0.3523, 0.8974], ["O", 0.3673, 0.1382, 0.3629], ["Y", 0.2203, 0.2552, 0.3064], ["O", 0.8844, 0.4105, 0.948], ["O", 0.4748, 0.7164, 0.306], ["O", 0.8435, 0.28, 0.2484], ["O", 0.9002, 0.7661, 0.007], ["O", 0.2975, 0.861, 0.6295], ["Y", 0.9437, 0.8142, 0.4043], ["Zr", 0.7929, 0.5906, 0.2788], ["Y", 0.4716, 0.7767, 0.6658], ["Zr", 0.9639, 0.8021, 0.8325], ["O", 0.3292, 0.3556, 0.1644], ["Y", 0.7203, 0.1779, 0.0227], ["Zr", 0.2708, 0.4642, 0.6537], ["O", 0.533, 0.6661, 0.5232], ["Y", 0.443, 0.2796, 0.5148], ["O", 0.1414, 0.7685, 0.7835], ["Y", 0.9231, 0.0959, 0.2532], ["O", 0.0114, 0.6454, 0.5234], ["O", 0.5175, 0.401, 0.3789], ["Y", 0.7656, 0.2777, 0.6744], ["O", 0.6297, 0.8641, 0.5782], ["O", 0.0855, 0.4064, 0.2503], ["Y", 0.5585, 0.4716, 0.7646], ["O", 0.7493, 0.4765, 0.6998], ["O", 0.205, 0.499, 0.8144], ["O", 0.7168, 0.7572, 0.2404], ["O", 0.0908, 0.4192, 0.6138], ["O", 0.7845, 0.7562, 0.7939], ["O", 0.2907, 0.2748, 0.677], ["Zr", 0.9488, 0.3685, 0.1183], ["O", 0.6204, 0.1874, 0.4176], ["O", 0.9329, 0.8979, 0.2068], ["O", 0.7921, 0.2035, 0.8429], ["Y", 0.5212, 0.0956, 0.25], ["Zr", 0.0377, 0.4338, 0.849], ["Y", 0.44, 0.1965, 0.8092], ["O", 0.1775, 0.8437, 0.1813], ["O", 0.1169, 0.0468, 0.6712], ["O", 0.3691, 0.579, 0.0633], ["O", 0.9247, 0.1911, 0.0646], ["Zr", 0.1407, 0.7561, 0.5951]]}, "run_times": ["r²SCAN and HSE06 on the channel's crystal in our DFT code (8 atoms): 85 s on 16 vCPUs (Intel Xeon).", "melt, quench and vibrations of the glass with PET-MAD, 6 runs (100 atoms): 1,414 to 1,990 s each on 4 vCPUs (AMD EPYC).", "r²SCAN relaxation of the glass in our DFT code, 6 runs (100 atoms): 198 to 527 s each on 16 vCPUs (AMD EPYC, Intel Xeon).", "levels of the glass in our DFT code, once with HSE06 and twice with dielectric-dependent PBE0, 6 runs (100 atoms): 188 to 588 s each on 16 vCPUs (AMD EPYC, Intel Xeon).", "melt and quench of the insulator on the channel with PET-MAD, 10 runs (227 atoms): 833 to 1,449 s each on 16 vCPUs (AMD EPYC).", "r²SCAN relaxation of the stack in our DFT code, 10 runs (227 atoms): 212 to 388 s each on 16 vCPUs (AMD EPYC, Intel Xeon)."]}